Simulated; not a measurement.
{"formula": "U3B2C4", "space_group": "Immm", "property": "Bader charges", "method": {"name": "r²SCAN, with Bader's analysis of the density", "program": "our DFT code", "known_error": "In our tests on over 100 crystals, our DFT code's and VASP's mean charges of an element differed by 0.01 e in the median, and by about 0.3 e at most, in perchlorates, where our DFT code's match a calculation with all the electrons."}, "notes": ["Sites are numbered by element in the order of the structure's list, and are given only where an element's atoms differ by 0.05 e or more.", "A Bader charge is not an oxidation state: in a salt it's usually smaller, and in an alloy it also counts how the atoms share the space.", "Our own script averages the atoms' charges, and gives any maximum of the density on a bond between two like atoms of a non-metal or metalloid to those atoms.", "Electrons between the atoms, as in an electride, count as an atom's unless the density has a maximum there.", "The values leave out spin–orbit coupling.", "The remaining notes are on the crystal's structure and ground state.", "A partly filled 5f shell has several states in r²SCAN, and a calculation can end in one that is up to 0.1 eV per atom above the lowest, with another gap and another ranking of the magnetic orders. In our tests, r²SCAN's volumes for metals with moments on uranium ran from 4% too small to 7% too large. In our tests against measurement, r²SCAN bound uranium's carbides too weakly, by 0.05 to 0.3 eV per atom, and most where they have least carbon.", "DFT can miss strong correlation in the 5f bands of uranium, so the real states at the Fermi level may be quite different.", "r²SCAN can give a metal moments that are too large, or that the real one lacks, and can choose the wrong order."], "caution": "The crystal's structure or ground state is in some doubt; see the notes after the results.", "structure": {"cell": {"a": 3.413, "b": 6.153, "c": 10.47}, "sites": [["U", "2a", 0, 0, 0], ["U", "4j", 0.5, 0, 0.3076], ["B", "4h", 0, 0.1434, 0.5], ["C", "8l", 0, 0.2671, 0.3694]], "relaxed_in": "r²SCAN", "starting_structure": "a guess, made by putting other elements into another crystal's structure, and relaxing or resizing it with learned potentials"}, "values": {"mean_charges_e": {"U": 1.95, "B": 0.9, "C": -1.91}, "charges_of_unlike_sites_e": {"U1": 1.88, "U2": 1.98}, "mean_basin_volumes_Å3": {"U": 16.9, "B": 5.4, "C": 12.1}}, "ground_state": {"method": "r²SCAN", "program": "our DFT code", "energy_above_hull_meV_per_atom": 0, "magnetic_order": "ferromagnetic", "kind_of_order_is_decided_in_this_method": false}, "notes_on_the_results": {"notes": ["The remaining notes are on the crystal's structure and ground state.", "The ground state's moments on uranium are the spins alone, without the orbital moments that spin–orbit coupling brings. The real moments on uranium, and their order, may be quite different, and in many such metals they vanish.", "The magnetic order is undecided, since the lowest states are too close to rank with confidence."]}, "run_times": {"this_property": ["Our DFT code, r²SCAN single point with Bader charges (9 atoms, 960 k-points, spin-polarised): 61 s on 16 vCPUs (Intel Xeon)."]}}